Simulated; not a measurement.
{"material": "amorphous SiO₂/largely crystalline HfO₂ with an oxide layer of 75% Lu and 25% Gd", "family": "dipole layers between amorphous silica and largely crystalline hafnia", "design": {"dopant": "Lu", "codopant": "Gd", "share": 25}, "added_cations_1e14_per_cm2": {"Gd": 1.81, "Lu": 5.44}, "method": "Learned potentials made this structure. NEP89 quenched the two films, and PET-MAD relaxed them, and then, with every mass set to 25 u, melted the middle of the stack at 5000 K, held it at 3200 K for 4.5 ps, cooled it to 1400 K in 9 ps and then to 100 K, and relaxed it. r²SCAN in VASP at 420 eV (PAW, Γ point, dipole correction) then relaxed it for up to 12 steps, towards 0.12 eV/Å. Atoms tagged 0 stayed where the potentials put them, and those tagged 2 moved as one body. A threshold shift is the vacuum step of a blank, which is the same stack with a layer of HfO₂, less this stack's. The learned potential is poor for open 4f shells, so it melted Y in place of Gd, and only the DFT relaxation tells the two apart. There Gd is trivalent, with its 4f electrons held in the core, so their levels are left out of the gap. Our DFT code has no PAW file of Eu, Gd or Yb with 4f in the core, so VASP calculated these cells. The undoped ones are our DFT code's.", "check_against_measurements": "This method missed its check: for six elements, differences between mean shifts were 0.32 V off, where 0.25 was allowed and predicting no change gives 0.44. That supports a large change's direction, and not its size. The other quantities are unchecked. Measured with Gd alone, in other stacks: about −0.35 V from a cap of unknown dose, though +0.11 V without the gate's silicon overlayer (Caraveo-Frescas et al., Applied Physics Letters, 2012). No measured shift was compared for Lu.", "limits": "There is no silicon channel, gate metal or fixed charge, and the layer was put at the interface by hand. The potentials have no explicit long-range electrostatics. PET-MAD's energies favour large dipoles more than r²SCAN's do, so it probably exaggerates differences between layers. The slab's free faces can set its gap. The melt's height is fixed by an assumed volume for each oxide, which the added thickness mostly repeats.", "note": "This is one small glass. Its step scatters from glass to glass by 0.6 to 1.2 V, depending on the layer, so only the mean of many is a prediction. A state's shares are of its weight inside VASP's PAW spheres, and another division would give other shares.", "zero_of_the_shifts": "The blank only adds HfO₂ to HfO₂, which should shift nothing, yet its vacuum step lies 0.26 ± 0.05 V from that of the stack with no layer, for an unknown cause. So the zero of these shifts is unsure by about that much, and those from the blank were mostly more negative than the measured ones.", "threshold_shift_of_all_cells_V": {"mean": -0.373, "standard_error": 0.072, "cells": 128, "mean_from_the_stack_with_no_layer": -0.108}, "r2SCAN": {"vacuum_step_hafnia_less_silica_eV": -2.552, "slab_gap_eV": 3.578, "highest_filled_state_shares": {"O": 0.96, "Si": 0.01, "Hf": 0.0, "Gd": 0.02, "Lu": 0.0}, "lowest_empty_state_shares": {"O": 0.14, "Si": 0.0, "Hf": 0.86, "Gd": 0.0, "Lu": 0.0}, "threshold_shift_V": 0.934, "largest_force_left_eV_per_angstrom": 0.195, "dopants": {"Gd": {"effective_coordination_number": 5.19, "oxygen_bond_angstrom": 2.306, "share_of_its_oxygens_on_Si": 0.55, "share_of_its_oxygens_on_Hf": 0.45}, "Lu": {"effective_coordination_number": 4.87, "oxygen_bond_angstrom": 2.187, "share_of_its_oxygens_on_Si": 0.5, "share_of_its_oxygens_on_Hf": 0.62}}, "Si_O_Si_bridges": 40, "oxygens_on_one_Si": 16, "O_O_bonds": 0}, "structure_from_the_learned_potentials": {"cell_angstrom": [10.5, 10.5, 29.0], "elements": "O O O O Si O Si O O O O O Si O O Si Si Si O Si Si O O O Si O Si O O Si O O O Si O O O O O Si Si O O Si O O O O O Si Si O O O O O O Si Si O Si O O O Si Si O O Si O O Si O O Hf Hf O O O O O O O O O Hf Hf O Hf O Hf Hf Hf Hf O O Hf O Hf O O O O O O O O Hf Hf O Hf Hf Hf O O O Hf O O O O O O Hf O Hf O O O O O O Hf Hf O O O Hf O O O O Hf Hf O Gd O O Lu Lu O O Lu Lu O O O O Gd O Lu Lu O O", "tags": "10110000110111101011100100001110110111110001000101110100000011100101001011211212112221121211122221221211121222221122222121121111121221211112221211111111111111111111", "positions_angstrom": [[4.292, 8.869, 9.333], [8.443, 6.073, 7.752], [6.699, 7.045, 12.088], [1.522, 1.644, 13.275], [9.724, 2.888, 8.233], [2.887, 0.908, 7.938], [4.263, 3.494, 6.906], [10.034, 6.24, 5.742], [0.846, 9.046, 10.024], [0.832, 7.456, 12.316], [4.219, 4.968, 6.239], [9.812, 6.594, 10.074], [3.48, 1.811, 9.242], [5.207, 6.482, 10.061], [10.328, 0.684, 11.529], [7.697, 0.242, 5.763], [0.982, 0.278, 12.602], [8.454, 5.959, 6.119], [8.871, 2.968, 14.07], [2.609, 4.829, 15.213], [5.595, 8.132, 12.74], [3.634, 6.554, 8.1], [2.22, 6.694, 5.936], [4.536, 1.714, 16.344], [1.938, 1.7, 6.851], [7.77, 4.581, 5.528], [6.352, 8.117, 6.022], [4.83, 7.526, 5.878], [7.593, 5.282, 10.15], [7.82, 1.792, 13.592], [10.072, 3.313, 11.646], [3.028, 2.708, 6.15], [8.916, 8.854, 8.908], [8.919, 5.618, 9.213], [8.655, 2.882, 7.046], [9.193, 1.974, 9.496], [6.111, 5.572, 15.087], [4.276, 7.294, 13.117], [2.732, 2.345, 10.552], [9.659, 10.359, 14.938], [7.491, 9.409, 8.406], [9.236, 10.458, 5.319], [0.541, 7.594, 7.837], [1.654, 8.36, 11.253], [6.641, 9.567, 5.29], [3.904, 3.24, 8.498], [10.012, 4.357, 8.868], [6.737, 9.855, 9.732], [6.643, 8.289, 7.605], [3.955, 7.294, 9.498], [6.294, 5.79, 11.052], [2.109, 9.744, 12.028], [7.672, 0.173, 7.397], [3.745, 4.027, 14.335], [0.144, 10.117, 7.604], [0.609, 8.67, 5.436], [5.844, 3.1, 6.734], [0.024, 8.908, 8.685], [0.727, 7.261, 6.236], [7.322, 1.73, 5.211], [9.379, 1.949, 11.11], [3.601, 5.032, 16.55], [2.686, 7.281, 10.55], [1.306, 0.767, 5.679], [0.179, 10.134, 5.974], [5.206, 9.899, 10.204], [0.671, 2.4, 7.652], [0.238, 9.881, 13.786], [3.73, 6.478, 6.503], [7.495, 7.1, 5.477], [5.594, 4.55, 11.79], [7.357, 3.101, 6.117], [5.138, 8.861, 20.085], [0.254, 1.864, 20.061], [7.552, 7.117, 23.361], [0.916, 3.755, 19.597], [10.064, 7.178, 18.107], [8.7, 1.868, 23.789], [7.844, 3.901, 16.629], [9.026, 3.619, 21.976], [10.051, 10.456, 18.218], [10.363, 8.872, 20.246], [3.45, 5.364, 23.786], [1.052, 3.615, 21.783], [1.013, 8.867, 23.742], [0.958, 10.468, 19.59], [6.564, 3.584, 19.708], [8.701, 8.866, 23.789], [8.852, 5.431, 17.639], [6.301, 3.62, 21.776], [3.93, 9.005, 18.35], [4.086, 1.819, 18.257], [0.78, 7.127, 19.672], [7.552, 3.618, 23.362], [3.456, 8.871, 23.785], [6.26, 8.869, 23.73], [4.892, 8.87, 22.256], [2.727, 3.264, 18.761], [10.144, 8.868, 22.267], [3.455, 1.868, 23.785], [5.143, 5.284, 20.15], [3.771, 3.618, 21.968], [9.893, 5.44, 13.386], [9.527, 8.913, 15.713], [2.123, 8.511, 19.057], [3.776, 7.118, 21.976], [2.239, 6.411, 14.957], [4.891, 1.87, 22.256], [7.555, 0.116, 23.362], [1.011, 1.869, 23.744], [10.143, 1.869, 22.268], [2.305, 3.616, 23.366], [6.641, 0.156, 19.668], [8.225, 0.306, 14.214], [9.024, 7.121, 21.971], [6.255, 5.368, 23.733], [2.305, 7.118, 23.367], [6.302, 7.116, 21.774], [1.054, 7.12, 21.782], [10.126, 1.156, 15.746], [3.775, 0.12, 21.969], [9.334, 6.094, 15.818], [5.162, 1.881, 20.109], [2.31, 0.117, 23.368], [5.318, 3.638, 18.096], [6.444, 7.131, 19.482], [10.272, 5.36, 20.199], [7.671, 1.918, 19.289], [4.3, 8.918, 16.396], [1.008, 5.372, 23.734], [2.722, 0.385, 18.638], [8.698, 5.37, 23.786], [4.889, 5.367, 22.258], [3.85, 5.143, 18.55], [6.259, 1.87, 23.729], [5.303, 0.086, 18.206], [2.132, 5.623, 19.352], [0.449, 3.311, 13.63], [7.656, 8.942, 19.522], [9.028, 0.118, 21.976], [1.054, 0.117, 21.787], [6.303, 0.117, 21.776], [8.796, 8.859, 17.683], [10.139, 5.371, 22.262], [4.72, 7.022, 18.308], [3.701, 3.526, 12.126], [1.795, 4.404, 12.581], [7.478, 7.208, 17.707], [4.593, 7.108, 15.148], [5.427, 3.633, 15.72], [7.583, 5.277, 19.364], [6.388, 2.096, 14.308], [9.082, 1.88, 17.431], [0.312, 5.477, 11.476], [5.262, 9.408, 11.752], [10.116, 3.788, 18.073], [7.966, 1.735, 11.962], [1.252, 3.978, 15.35], [5.894, 10.455, 15.7], [6.032, 8.724, 14.225], [8.087, 4.978, 14.598], [0.266, 7.14, 14.45], [7.648, 10.489, 17.104], [4.686, 0.89, 9.878]]}, "structure_after_r2SCAN": {"cell_angstrom": [10.5, 10.5, 29.0], "elements": "O O O O Si O Si O O O O O Si O O Si Si Si O Si Si O O O Si O Si O O Si O O O Si O O O O O Si Si O O Si O O O O O Si Si O O O O O O Si Si O Si O O O Si Si O O Si O O Si O O Hf Hf O O O O O O O O O Hf Hf O Hf O Hf Hf Hf Hf O O Hf O Hf O O O O O O O O Hf Hf O Hf Hf Hf O O O Hf O O O O O O Hf O Hf O O O O O O Hf Hf O O O Hf O O O O Hf Hf O Gd O O Lu Lu O O Lu Lu O O O O Gd O Lu Lu O O", "tags": "10110000110111101011100100001110110111110001000101110100000011100101001011211212112221121211122221221211121222221122222121121111121221211112221211111111111111111111", "positions_angstrom": [[4.289, 8.846, 9.45], [8.443, 6.073, 7.752], [6.823, 7.036, 11.938], [1.934, 1.678, 13.141], [9.724, 2.888, 8.233], [2.887, 0.908, 7.938], [4.263, 3.494, 6.906], [10.034, 6.24, 5.742], [0.852, 9.013, 10.03], [0.963, 7.458, 12.326], [4.219, 4.968, 6.239], [9.836, 6.536, 10.127], [3.455, 1.801, 9.221], [5.217, 6.429, 10.044], [10.613, 0.74, 11.489], [7.697, 0.242, 5.763], [1.315, 0.324, 12.494], [8.454, 5.959, 6.119], [9.277, 2.838, 14.046], [2.947, 4.727, 15.147], [5.811, 8.122, 12.684], [3.634, 6.554, 8.1], [2.22, 6.694, 5.936], [4.934, 1.539, 16.241], [1.938, 1.7, 6.851], [7.77, 4.581, 5.528], [6.352, 8.117, 6.022], [4.83, 7.526, 5.878], [7.6, 5.222, 10.076], [8.191, 1.7, 13.591], [10.312, 3.34, 11.572], [3.028, 2.708, 6.15], [8.915, 8.851, 8.922], [8.938, 5.606, 9.21], [8.655, 2.882, 7.046], [9.271, 1.952, 9.499], [6.502, 5.369, 15.014], [4.499, 7.297, 13.118], [2.622, 2.31, 10.475], [10.055, 10.272, 14.882], [7.491, 9.409, 8.406], [9.236, 10.458, 5.319], [0.541, 7.594, 7.837], [1.733, 8.348, 11.211], [6.641, 9.567, 5.29], [3.904, 3.24, 8.498], [10.012, 4.357, 8.868], [6.723, 9.9, 9.704], [6.643, 8.289, 7.605], [3.974, 7.253, 9.505], [6.346, 5.745, 10.994], [2.352, 9.721, 11.876], [7.672, 0.173, 7.397], [4.04, 3.879, 14.26], [0.144, 10.117, 7.604], [0.609, 8.67, 5.436], [5.844, 3.1, 6.734], [0.024, 8.908, 8.685], [0.727, 7.261, 6.236], [7.322, 1.73, 5.211], [9.614, 1.96, 11.075], [3.988, 4.91, 16.458], [2.662, 7.18, 10.506], [1.306, 0.767, 5.679], [0.179, 10.134, 5.974], [5.222, 9.915, 10.249], [0.671, 2.4, 7.652], [0.606, 9.94, 13.695], [3.73, 6.478, 6.503], [7.495, 7.1, 5.477], [5.671, 4.496, 11.734], [7.357, 3.101, 6.117], [5.708, 8.676, 19.939], [0.798, 1.663, 19.9], [8.153, 6.907, 23.193], [1.496, 3.564, 19.469], [10.652, 7.002, 17.967], [9.301, 1.657, 23.621], [8.397, 3.773, 16.646], [9.627, 3.408, 21.808], [10.626, 10.252, 18.102], [10.912, 8.651, 20.095], [4.051, 5.154, 23.619], [1.653, 3.404, 21.615], [1.614, 8.656, 23.574], [1.518, 10.248, 19.462], [7.088, 3.401, 19.525], [9.302, 8.655, 23.621], [9.42, 5.233, 17.6], [6.902, 3.409, 21.609], [4.456, 8.808, 18.252], [4.59, 1.626, 18.155], [1.353, 6.924, 19.526], [8.153, 3.407, 23.195], [4.057, 8.661, 23.618], [6.861, 8.658, 23.562], [5.493, 8.659, 22.088], [3.278, 3.079, 18.655], [10.745, 8.658, 22.099], [4.056, 1.658, 23.617], [5.689, 5.06, 20.009], [4.372, 3.407, 21.8], [10.25, 5.312, 13.356], [9.941, 8.805, 15.628], [2.656, 8.329, 18.943], [4.377, 6.908, 21.808], [2.601, 6.308, 14.904], [5.492, 1.659, 22.088], [8.156, -0.094, 23.194], [1.612, 1.659, 23.576], [10.744, 1.658, 22.1], [2.906, 3.406, 23.198], [7.217, -0.05, 19.418], [8.568, 0.212, 14.245], [9.626, 6.91, 21.803], [6.856, 5.158, 23.565], [2.906, 6.907, 23.199], [6.903, 6.906, 21.607], [1.655, 6.91, 21.614], [10.508, 1.037, 15.736], [4.376, -0.09, 21.801], [9.752, 5.97, 15.777], [5.734, 1.683, 19.945], [2.911, -0.093, 23.2], [5.815, 3.456, 17.925], [6.997, 6.938, 19.361], [10.83, 5.17, 20.043], [8.231, 1.754, 19.209], [4.754, 8.708, 16.322], [1.609, 5.162, 23.566], [3.267, 0.186, 18.567], [9.299, 5.16, 23.618], [5.49, 5.157, 22.09], [4.393, 4.963, 18.412], [6.86, 1.66, 23.562], [5.784, -0.108, 18.046], [2.688, 5.42, 19.237], [0.781, 3.328, 13.503], [8.214, 8.719, 19.451], [9.629, -0.093, 21.809], [1.655, -0.094, 21.619], [6.904, -0.094, 21.608], [9.362, 8.649, 17.64], [10.74, 5.16, 22.094], [5.266, 6.828, 18.205], [3.883, 3.288, 12.034], [2.099, 4.415, 12.462], [8.046, 7.015, 17.638], [4.994, 6.944, 15.064], [5.702, 3.469, 15.555], [8.131, 5.089, 19.282], [6.772, 2.022, 14.303], [9.686, 1.707, 17.492], [0.581, 5.482, 11.355], [5.406, 9.454, 11.803], [10.709, 3.594, 17.967], [8.246, 1.676, 11.97], [1.58, 3.891, 15.259], [6.36, 10.305, 15.654], [6.4, 8.591, 14.156], [8.498, 4.808, 14.644], [0.614, 6.981, 14.41], [8.134, 10.297, 17.262], [4.648, 0.907, 9.962]]}, "run_times": ["melt and quench of 2 cells with the learned potential PET-MAD, 64 runs (164 atoms): 4,223 to 5,994 s each on 4 vCPUs (AMD EPYC).", "r²SCAN relaxation in VASP, 128 runs (164 atoms): 2,207 to 19,687 s each on 16 vCPUs (AMD EPYC, Intel Xeon).", "HSE06 single point in VASP, 4 runs (164 atoms): 1,446 to 2,193 s each on 16 vCPUs (AMD EPYC)."]}